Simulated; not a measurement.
{"formula": "Sr2LaPtO6", "space_group": "Fm-3m", "property": "magnetocrystalline anisotropy and orbital moments", "method": {"name": "r²SCAN with spin–orbit coupling, by second variation with a local stand-in for r²SCAN's exchange–correlation kernel in the spins' response", "program": "dft", "known_error": "On 20 ferromagnetic metals in our tests, given their measured structures and orders, it had the measured easy direction for 15 and the anisotropy constant within a factor of two for 10, but another order can reverse its sign."}, "notes": ["These values belong to the calculated collinear order, which may well not be the real one, and another order would have others.", "The finest k-mesh has 216 points, with 92 empty bands and a smearing of 0.1 eV.", "By its cubic symmetry the crystal has no anisotropy of second order.", "The remaining notes are on the crystal's structure and ground state.", "Without a U, r²SCAN can turn an insulating oxide or halide with moments into a metal.", "The magnetic orders were compared without spin–orbit coupling, which is strong on Pt, and can change which is lowest.", "r²SCAN can give a metal moments that are too large, or that the real one lacks, and can choose the wrong order."], "caution": "The crystal's structure or ground state is in some doubt; see the notes after the results.", "structure": {"cell": {"a": 8.486}, "sites": [["Sr", "8c", 0.25, 0.25, 0.25], ["La", "4a", 0, 0, 0], ["Pt", "4b", 0.5, 0.5, 0.5], ["O", "24e", 0.2699, 0, 0]], "relaxed_in": "r²SCAN", "starting_structure": "a calculated one from the Alexandria database"}, "values": {"anisotropy_constant_MJ_per_m3": null}, "ground_state": {"method": "r²SCAN", "program": "dft", "energy_above_hull_meV_per_atom": 118, "magnetic_order": "ferromagnetic"}, "notes_on_the_results": {"notes": ["None of the figures below is given as a value, since it is an oxide or a halide that comes out as a metal, which is often false and then spoils the anisotropy.", "Spin–orbit coupling is added to the collinear state by second variation. In r²SCAN the spin moments within atomic spheres are Pt 0.36, O 0.08 μB. The net spin moment gives μ₀M = 0.07 T.", "Orbital moments within atomic spheres, in second variation, with the spins along a, and positive where parallel to the atom's spin: Pt 0.185; O 0.014 μB.", "The remaining notes are on the crystal's structure and ground state.", "The Pt ions lie on a symmetry axis and, by a rough count from the net moment, may have their d level partly filled. Uniform strains that split it led to no clearly lower state, but no run started from a Jahn–Teller distortion that alternates from ion to ion. So r²SCAN could have missed a gap that needs such a distortion, or an order of the orbitals or charges.", "Spin–orbit coupling takes the ground state's largest spin moment from 0.37 to 0.08 μB."]}, "run_times": {"this_property": ["r²SCAN single point with force-theorem magnetic anisotropy (10 atoms, 6×6×6 k-mesh, spin-polarised): 29 s on 4 vCPUs (Intel Xeon)."]}}